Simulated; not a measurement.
{"formula": "Cs4FeO3", "space_group": "P-1", "property": "magnetic ordering temperature, exchange couplings and magnons", "method": {"name": "r²SCAN+U+rVV10 (U = 2.5 eV on Fe) fit to collinear orders' energies, with a classical Monte Carlo", "program": "The DFT code and UppASD 6.0.2", "known_error": "On oxides and fluorides with a U it was mostly too low, and came within a quarter of the measured ordering temperature for 7 of 9 in our first test but only 1 of 11 in a second, where it gave 0.1 to 2 times the measured one, and it was far too high for a ferromagnetic iodide."}, "notes": ["The couplings are from the energies of collinear orders, with the relaxed crystal held. 23 runs were made, in cells of up to 32 atoms. The k-meshes have 12 to 24 points.", "The magnons are from linear spin-wave theory without anisotropy.", "The Curie–Weiss temperature is much rougher than an ordering temperature, and can have the wrong sign where couplings compete.", "A coupling's neighbours are the number of such pairs that an atom of its first site has, on average.", "With the same couplings, quantum spins S would have mean-field and Curie–Weiss temperatures (S + 1)/S times as large as these classical ones.", "With a U the couplings and magnons may still be too strong. Classical spins order too low, which can hide that in the temperature.", "The remaining notes are on the crystal's structure and ground state.", "In our tests on oxides, the gap in r²SCAN with a U missed measured ones by 0.5 eV on average, and was about as often too wide as too narrow.", "r²SCAN+U+rVV10 can choose the wrong magnetic order, or give one to a crystal that really has none."], "structure": {"cell": {"a": 7.01, "b": 7.041, "c": 9.848, "alpha": 80.99, "beta": 71.12, "gamma": 64.21}, "sites": [["Cs", "2i", 0.0193, 0.2579, 0.4069], ["Cs", "2i", 0.207, 0.2025, 0.0099], ["Cs", "2i", 0.2661, 0.6498, 0.1477], ["Cs", "2i", 0.4442, 0.2134, 0.6191], ["Fe", "2i", 0.3136, 0.7965, 0.7638], ["O", "2i", 0.1309, 0.0193, 0.6666], ["O", "2i", 0.2664, 0.551, 0.8271], ["O", "2i", 0.4471, 0.1769, 0.206]], "relaxed_in": "r²SCAN+U+rVV10 (U = 2.5 eV on Fe)", "starting_structure": "a calculated one from the Materials Project"}, "values": {"neel_temperature_K": 5.2, "mean_field_temperature_K": 8.0, "curie_weiss_temperature_K": -4.1, "model_keeps_the_order": true, "magnon_bandwidth_meV": 1.3, "fastest_magnon_speed_km_per_s": 0.55, "slowest_magnon_speed_km_per_s": 0.25, "mean_spins_with_what_they_induce_μB": {"Fe": 4.0}, "chief_couplings": [{"pair": "Fe–Fe", "distance_Å": 5.4, "neighbours": 1, "spins": "opposed", "J_meV": -0.37}, {"pair": "Fe–Fe", "distance_Å": 5.92, "neighbours": 1, "spins": "opposed", "J_meV": -0.28}, {"pair": "Fe–Fe", "distance_Å": 6.18, "neighbours": 1, "spins": "opposed", "J_meV": -0.69}, {"pair": "Fe–Fe", "distance_Å": 6.31, "neighbours": 1, "spins": "parallel", "J_meV": 0.09}, {"pair": "Fe–Fe", "distance_Å": 7.01, "neighbours": 2, "spins": "opposed", "J_meV": -0.1}, {"pair": "Fe–Fe", "distance_Å": 7.04, "neighbours": 2, "spins": "opposed", "J_meV": -0.04}, {"pair": "Fe–Fe", "distance_Å": 7.43, "neighbours": 2, "spins": "parallel", "J_meV": 0.28}, {"pair": "Fe–Fe", "distance_Å": 7.47, "neighbours": 2, "spins": "parallel", "J_meV": -0.07}, {"pair": "Fe–Fe", "distance_Å": 8.75, "neighbours": 1, "spins": "opposed", "J_meV": 0.06}]}, "ground_state": {"method": "r²SCAN+U+rVV10", "program": "dft", "energy_above_hull_meV_per_atom": 0, "magnetic_order": "antiferromagnetic"}, "notes_on_the_results": {"notes": ["They are fitted to E = −Σ J e·e over pairs of unit vectors, so a positive J favours parallel spins. There are 11 couplings, out to 8.7 Å, which take in those of longer bonds. Of the couplings, 1 is too small to tell from none, and taken as none. The fit misses the energies by 0.01 meV per spin, where those energies span 1.9 meV per spin.", "All of one atom's couplings add up to: Fe +2.06 meV. In such a sum each counts as positive where it favours this order. In the model, parallel spins lie 1.6 meV per spin above this order, with the structure held.", "In the model this order is stable against every small turn, so no spiral, canting or other order lies lower."]}, "run_times": {"this_property": ["r²SCAN+U+rVV10 single point, 23 runs (spin-polarised): from 11 s to 38 s (both of those: 32 atoms, 12 k-points) on 16 vCPUs, summing to 6.1 min.", "UppASD, classical Heisenberg Monte Carlo temperature scan with the model's ground state and spin waves (4 spins and 26 couplings per cell, supercells of some thousands of spins): 22 s on 16 vCPUs (AMD EPYC).", "Together these used 1.7 vCPU-hours."]}}